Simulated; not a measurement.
{"formula": "Ba3GeAs", "space_group": "P2_1/m", "property": "a calculation that gave no result", "of": {"calculation": "the spins' linear response", "settings": {"transition": "Curie", "functional": "r2SCAN"}}, "method": {"name": "the spins' linear response, for the crystal as relaxed in r²SCAN+rVV10", "program": "dft"}, "caution": "The crystal's structure or ground state is in some doubt; see the notes after the results.", "structure": {"cell": {"a": 9.122, "b": 4.685, "c": 9.234, "beta": 93.3}, "sites": [["Ba", "2e", 0.0871, 0.25, 0.2119], ["Ba", "2e", 0.347, 0.25, 0.8729], ["Ba", "2e", 0.6814, 0.25, 0.531], ["Ge", "2e", 0.0556, 0.25, 0.5658], ["As", "2e", 0.4478, 0.25, 0.2395]], "relaxed_in": "r²SCAN+rVV10", "starting_structure": "a calculated one from the Alexandria database"}, "ground_state": {"method": "r²SCAN+rVV10", "program": "dft", "energy_above_hull_meV_per_atom": 93, "magnetic_order": "ferromagnetic", "kind_of_order_is_decided_in_this_method": false}, "notes_on_the_results": {"notes": ["The calculation in r²SCAN gave no ordering temperature. The response couldn't be completed, as happens where a moment dies on the finer mesh or the state is unstable, so there are no values.", "The remaining notes are on the crystal's structure and ground state.", "The magnetic order is undecided, since a rougher run with opposed spins, which are slight within the atomic spheres, ended near or below parallel spins and wasn't followed up. DFT often gives a metal weak moments that the real one lacks, so this one's may not be real."]}, "run_times": {"this_calculation": ["r²SCAN single point (10 atoms, 40 k-points, spin-polarised, light settings): 17 s on 4 vCPUs (AMD EPYC).", "r²SCAN single point with exchange couplings, stopped by an error (10 atoms, 252 k-points, spin-polarised): 2.7 min on 16 vCPUs (Intel Xeon).", "Together these used 44 vCPU-minutes."]}}